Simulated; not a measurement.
{"formula": "Ru2ZrGa", "space_group": "Fm-3m", "property": "optical response and colour of a metal", "method": {"name": "r²SCAN", "program": "dft", "known_error": "In our tests on 21 metals, its reflectance near 633 nm missed the measured one by 4 percentage points in the median, but by 19 to 28 in copper, TiN and AuAl₂, and in an earlier test by 38 in VN."}, "notes": ["The spectrum is that of independent particles, without local fields or spin–orbit coupling. The free electrons' damping isn't calculated, but taken as 0.1 eV. The transitions between bands are smeared by 0.1 eV, and their lifetimes, which would smooth peaks and dips, are left out.", "A reflectance is a flat surface's at normal incidence, and the colour is that of its mirror reflection in daylight. They and ε are means over polarisations. The film is free-standing and has that mean ε, and the sunlight is AM1.5G. The sphere is far smaller than the wavelength, and a value for a range is a mean over photon energy. The dip is the lowest clear local minimum from 390 to 750 nm, and its place is only rough.", "The lowest plasmon is taken as the first energy at which ε₁ rises through zero with an ε₂ under 2, or under 5 if that zero is sharp. The strongest peak of energy loss can lie far higher. Over 8 eV ε₁ often grazes zero, so the plasmon can be many eV wide, and another zero could have counted. Its energy hasn't been tested against measurement."], "values": {"unscreened_plasma_energy_of_free_electrons_eV": 4.69, "lowest_plasmon_eV": 15.78, "interband_onset_eV": null, "reflectance_percent": {"450 nm": 39, "550 nm": 53, "633 nm": 49, "650 nm": 48}, "permittivity_at_633_nm": {"ε1": 16, "ε2": 20}, "dip_in_reflectance": {"wavelength_nm": 460, "reflectance_percent": 38}, "interband_ε2": {"0.5 eV": 67, "0.75 eV": 13, "1 eV": 11, "1.25 eV": 9.2, "1.5 eV": 11, "2 eV": 21, "3 eV": 16, "5 eV": 13}, "colour_CIELAB": {"L*": 77, "a*": -6, "b*": 12, "C*": 13}, "sunlight_absorbed_by_an_opaque_piece_percent": 48, "daylight_through_a_10_nm_film_percent": 20, "absorption_of_a_small_sphere_in_water_um2_per_um3": {"400 to 700 nm": 9.3, "700 to 1350 nm": 7.1}, "mean_interband_ε2_from_800_to_2500_nm": 15}, "structure": {"cell": {"a": 6.26}, "sites": [["Ru", "8c", 0.25, 0.25, 0.25], ["Zr", "4a", 0, 0, 0], ["Ga", "4b", 0.5, 0.5, 0.5]], "relaxed_in": "r²SCAN", "starting_structure": "a calculated one from the Materials Project"}, "ground_state": {"method": "r²SCAN", "program": "dft", "energy_above_hull_meV_per_atom": 5, "magnetic_order": "none"}, "notes_on_the_results": {"notes": ["The mean ε₁ first rises through zero at 1.21 eV, but with an ε₂ of 11 that is too damped to count as a plasmon. The lowest zero that is sharp, or has little loss, is the plasmon at 15.78 eV.", "Up to 8 eV, the mean ε₂ of the transitions between bands has local peaks of 24 at 2.2 eV, 32 at 3.6 eV and 23 at 4.6 eV. It is already over 1 at 0.3 eV, the lowest energy that is looked at, so no onset is given. A clear window, in which it stays under 1 just above the plasmon, is looked for only where the plasmon lies under 5 eV.", "Between 0.5 and 5 eV, a small sphere of it in water absorbs with its most prominent peak at 2.55 eV, where its cross-section for each volume is 16 μm² per μm³ and ε is 3.3 + 13i. By 5 eV that cross-section has risen further, to 38. The sphere's plasmon needs ε₁ near −3.5 and a small ε₂."]}, "run_times": {"this_property": ["r²SCAN single point with independent-particle optics (4 atoms, 1,024 k-points, 35 empty bands, k·p interpolation between the k-points): 76 s on 4 vCPUs (AMD EPYC)."]}}